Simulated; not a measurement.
{"formula": "TlMgMnCl5", "space_group": "C2/c", "property": "magnetic ground state among collinear orders", "method": {"name": "r²SCAN+U+rVV10 (U = 1.7 eV on Mn)", "program": "dft", "known_error": "On oxides and halides with a U in our tests, it told rightly whether a magnet has a net moment or is an antiferromagnet in 158 of 184, missed measured ordered moments by 0.3 μB on average, and gave an order to 10 of 11 that really have none. Its competing phases and elements may have used any of our builds. Put on one zero, their energies agreed within 0.13 meV per atom in nine of ten, but about one magnetic run in fifty ended in another state."}, "notes": ["The moments are spins alone, and a site's is that within a sphere whose radius is about 0.4 of its atom's shortest bond.", "A label such as Cl2 counts that element's sites, in the structure's order.", "The values with spin–orbit coupling rest on a further run, with no atom moved and the spins started along c. All the others leave it out.", "In our tests on five chlorides and bromides, the gap in r²SCAN with a U was up to 1.5 eV too narrow.", "With spin–orbit coupling a gap in r²SCAN+U+rVV10 is usually too narrow, so it needn't be nearer the real one than the gap without."], "caution": "Some of these results are doubtful; see the notes after them.", "values": {"magnetic_order": "antiferromagnetic", "kind_of_order_is_decided_in_this_method": true, "net_moment_μB_per_formula_unit": 0.0, "site_moments_μB": {"Mn": [4.34, -4.34], "Cl2": [0.03, -0.03]}, "with_spin_orbit": {"sizes_of_spin_moments_μB": {"Mn": 4.34}}, "without_it_on_the_same_k_points": {"sizes_of_spin_moments_μB": {"Mn": 4.34}}, "list_of_orders": [{"order": "the ground state's order (spins opposed in all of the Mn–Mn pairs at 5.29 Å and none at 6.19 Å)", "energy_meV_per_magnetic_atom": -0.7}, {"order": "spins opposed in half of the Mn–Mn pairs at 5.29 Å and half at 6.19 Å", "energy_meV_per_magnetic_atom": -0.6}, {"order": "spins opposed in none of the Mn–Mn pairs at 5.29 Å and all at 6.19 Å", "energy_meV_per_magnetic_atom": -0.6}, {"order": "spins opposed in all of the Mn–Mn pairs at 5.29 Å and half at 6.19 Å", "energy_meV_per_magnetic_atom": -0.5}, {"order": "parallel spins", "energy_meV_per_magnetic_atom": 0}]}, "structure": {"cell": {"a": 8.479, "b": 11.526, "c": 9.114, "beta": 110.09}, "sites": [["Tl", "4e", 0, 0.3396, 0.25], ["Mg", "4a", 0, 0, 0], ["Mn", "4e", 0, 0.6816, 0.25], ["Cl", "4e", 0, 0.0702, 0.25], ["Cl", "8f", 0.1125, 0.1987, 0.5997], ["Cl", "8f", 0.1959, 0.4304, 0.9499]], "relaxed_in": "r²SCAN+U+rVV10 (U = 1.7 eV on Mn)", "starting_structure": "a calculated one from the Alexandria database"}, "ground_state": {"method": "r²SCAN+U+rVV10", "program": "dft", "energy_above_hull_meV_per_atom": 62}, "notes_on_the_results": {"notes": ["By their coarse meshes of k-points, the list's energies can be several meV off.", "The lowest orders that were compared lie within 1 meV per magnetic atom of each other, so in this method the crystal would order only below about 10 K, if at all, unless other pairs of spins couple more strongly.", "Spins are opposed in all of the Mn–Mn pairs at 5.29 Å and in none at 6.19 Å. The spins form alternating (100) layers, 4.0 Å apart.", "This is the lowest state found from ten collinear starts. The list's distances and energies, per Mn, are from rougher runs with fewer k-points, on the structure relaxed from parallel spins. With the full k-points, and relaxed only where that promised a gain, this state lies 0.7 meV per Mn below parallel spins. Relaxing this order promised next to no gain, so its structure is the one to which the parallel start relaxed. The list leaves out further states, from −0.5 up.", "The ground state's band edges weren't searched for again with spin–orbit coupling, so its gap with that may be too wide."]}}